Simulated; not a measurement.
{"material": "amorphous SiO₂/largely crystalline HfO₂ with an oxide layer of 75% B and 25% Ce", "family": "dipole layers between amorphous silica and largely crystalline hafnia", "design": {"dopant": "B", "codopant": "Ce", "share": 25}, "added_cations_1e14_per_cm2": {"B": 5.44, "Ce": 1.81}, "method": "Learned potentials made this structure. NEP89 quenched the two films, and PET-MAD relaxed them, and then, with every mass set to 25 u, melted the middle of the stack at 5000 K, held it at 3200 K for 4.5 ps, cooled it to 1400 K in 9 ps and then to 100 K, and relaxed it. r²SCAN at 500 eV (PAW, Γ point, dipole correction) then relaxed it for up to 12 steps, towards 0.12 eV/Å. Atoms tagged 0 stayed where the potentials put them, and those tagged 2 moved as one body. The undoped stacks' and crystalline oxides' values were calculated beforehand in the DFT code, with the same PAW files. A threshold shift is the vacuum step of a blank, which is the same stack with a layer of HfO₂, less this stack's.", "check_against_measurements": "This method missed its check: for six elements, differences between mean shifts were 0.32 V off, where 0.25 was allowed and predicting no change gives 0.44. That supports a large change's direction, and not its size. The other quantities are unchecked. No measured shift was compared for B. No measured shift was compared for Ce.", "limits": "There is no silicon channel, gate metal or fixed charge, and the layer was put at the interface by hand. The potentials have no explicit long-range electrostatics. PET-MAD's energies favour large dipoles more than r²SCAN's do, so it probably exaggerates differences between layers. The slab's free faces can set its gap. The melt's height is fixed by an assumed volume for each oxide, which the added thickness mostly repeats.", "note": "This is one small glass. Its step scatters from glass to glass by 0.6 to 1.2 V, depending on the layer, so only the mean of many is a prediction. A state's shares are as the DFT code divides it among the atoms, and another division would give other shares.", "zero_of_the_shifts": "The blank only adds HfO₂ to HfO₂, which should shift nothing, yet its vacuum step lies 0.26 ± 0.05 V from that of the stack with no layer, for an unknown cause. So the zero of these shifts is unsure by about that much, and those from the blank were mostly more negative than the measured ones.", "threshold_shift_of_all_cells_V": {"mean": -0.508, "standard_error": 0.073, "cells": 122, "mean_from_the_stack_with_no_layer": -0.241}, "r2SCAN": {"vacuum_step_hafnia_less_silica_eV": -0.72, "slab_gap_eV": 1.278, "highest_filled_state_shares": {"O": 0.94, "Si": 0.0, "Hf": 0.06, "B": 0.0, "Ce": 0.0}, "lowest_empty_state_shares": {"O": 0.05, "Si": 0.0, "Hf": 0.0, "B": 0.0, "Ce": 0.95}, "threshold_shift_V": -0.077, "largest_force_left_eV_per_angstrom": 0.11, "dopants": {"B": {"effective_coordination_number": 2.98, "oxygen_bond_angstrom": 1.37, "share_of_its_oxygens_on_Si": 0.41, "share_of_its_oxygens_on_Hf": 0.41}, "Ce": {"effective_coordination_number": 5.28, "oxygen_bond_angstrom": 2.241, "share_of_its_oxygens_on_Si": 0.17, "share_of_its_oxygens_on_Hf": 0.67}}, "Si_O_Si_bridges": 43, "oxygens_on_one_Si": 10, "O_O_bonds": 0}, "structure_from_the_learned_potentials": {"cell_angstrom": [10.5, 10.5, 29.0], "elements": "O Si O O Si O O O Si O O O Si Si O O Si O O Si Si Si O O O O O O O Si Si O O Si O Si Si O Si O O O O O O O Si O O Si O Si O Si O Si O O O Si O O O Si O O Si Si O O O O O O Hf O O Hf O Hf O Hf O O Hf O O O O O O Hf O O Hf Hf O O Hf O Hf O O O O O O Hf Hf Hf O Hf O Hf Hf O Hf O O O O Hf O O O Hf Hf O O Hf O O O Hf O O Hf O O O Hf O O O B O O B O B O Ce B O O O O O O O B O O Ce B", "tags": "111010011110011110000000011011011100110100001000111110100110100100001011222122221211212122112121111122112111112221121122112212211222121112221221111111111111111111111", "positions_angstrom": [[10.446, 7.546, 12.723], [10.26, 0.069, 11.384], [6.009, 6.25, 9.173], [5.727, 4.44, 7.465], [4.132, 8.371, 11.751], [9.86, 3.636, 6.065], [4.069, 10.345, 7.803], [7.481, 7.972, 10.564], [1.922, 1.764, 15.836], [6.762, 4.02, 9.988], [8.259, 8.488, 12.956], [3.89, 1.062, 5.461], [5.192, 7.603, 6.249], [5.423, 0.499, 11.188], [1.002, 4.671, 9.991], [3.249, 5.721, 9.216], [1.657, 6.011, 9.365], [2.062, 2.992, 5.814], [9.553, 6.292, 6.223], [6.739, 4.906, 8.622], [4.602, 10.347, 6.258], [10.162, 10.208, 6.691], [0.714, 2.523, 8.001], [4.682, 3.587, 5.377], [3.867, 2.398, 7.72], [0.496, 5.676, 20.067], [0.674, 10.145, 12.646], [0.279, 1.008, 5.893], [9.154, 2.464, 9.71], [8.517, 8.664, 9.524], [3.622, 2.554, 6.1], [1.322, 7.197, 10.445], [4.858, 1.858, 11.907], [6.996, 8.643, 11.971], [6.201, 0.14, 6.426], [4.479, 6.776, 9.093], [1.366, 7.087, 12.082], [0.612, 1.02, 10.349], [4.22, 1.172, 8.745], [3.162, 1.426, 9.977], [7.399, 4.626, 5.489], [4.439, 8.884, 5.551], [8.222, 4.952, 7.936], [5.248, 6.187, 5.454], [5.594, 0.902, 9.601], [1.017, 6.368, 7.93], [5.783, 4.693, 5.872], [9.318, 7.638, 8.558], [10.484, 3.362, 11.956], [1.287, 4.214, 11.528], [4.185, 9.974, 11.542], [3.248, 1.934, 11.54], [9.144, 1.087, 11.98], [8.778, 4.847, 6.389], [6.74, 10.253, 11.736], [7.301, 9.563, 6.928], [8.658, 9.953, 6.15], [5.089, 7.088, 15.547], [2.757, 7.883, 12.49], [10.303, 7.266, 7.314], [7.897, 3.339, 11.94], [10.142, 0.188, 8.245], [4.367, 7.405, 7.619], [9.195, 2.572, 11.362], [7.586, 9.566, 8.531], [0.325, 8.695, 6.66], [10.347, 1.604, 9.012], [0.586, 2.57, 6.386], [2.688, 3.435, 11.597], [6.732, 8.081, 6.526], [9.574, 9.402, 10.521], [4.21, 7.838, 10.24], [8.836, 9.428, 21.609], [5.336, 6.705, 21.808], [1.837, 8.179, 23.194], [9.258, 1.647, 17.681], [3.578, 1.784, 23.618], [0.083, 0.343, 22.088], [5.329, 4.176, 21.611], [0.083, 5.592, 22.095], [1.576, 1.019, 17.284], [5.338, 8.178, 23.198], [3.235, 2.876, 19.746], [3.497, 1.859, 15.617], [7.084, 0.341, 22.095], [3.087, 5.928, 15.062], [7.082, 1.781, 23.623], [7.621, 5.222, 16.152], [0.086, 9.474, 23.561], [1.834, 6.705, 21.806], [5.448, 6.7, 17.868], [9.171, 2.233, 19.52], [1.833, 1.455, 21.802], [6.952, 6.183, 20.014], [8.83, 2.928, 23.199], [2.049, 4.469, 19.338], [3.525, 5.81, 20.05], [3.693, 0.554, 20.011], [6.571, 10.305, 17.994], [8.414, 3.911, 18.913], [1.831, 2.927, 23.195], [7.089, 9.475, 23.571], [5.649, 3.769, 18.424], [0.103, 0.638, 20.019], [3.586, 7.035, 23.618], [8.646, 6.384, 13.911], [3.414, 8.35, 19.372], [5.134, 2.179, 19.716], [8.98, 6.849, 15.959], [4.685, 3.036, 16.665], [0.083, 1.78, 23.619], [3.584, 5.592, 22.093], [8.835, 6.705, 21.807], [1.683, 7.374, 19.61], [1.871, 1.29, 19.307], [8.833, 1.458, 21.806], [1.767, 5.045, 16.196], [1.19, 3.183, 15.63], [3.588, 9.477, 23.569], [0.087, 7.032, 23.622], [8.46, 2.141, 14.836], [8.613, 8.169, 19.464], [5.341, 9.426, 21.613], [5.334, 1.454, 21.809], [6.595, 8.821, 19.48], [8.837, 8.179, 23.196], [7.083, 5.59, 22.096], [0.65, 2.975, 19.259], [0.064, 8.399, 19.413], [3.583, 0.341, 22.092], [7.074, 4.223, 23.572], [1.84, 9.426, 21.608], [2.998, 3.951, 17.444], [5.33, 2.929, 23.197], [7.072, 1.174, 19.807], [1.804, 6.135, 17.981], [5.105, 7.48, 19.747], [8.825, 4.178, 21.614], [7.088, 7.031, 23.623], [1.831, 4.176, 21.612], [7.147, 5.183, 18.258], [0.076, 4.223, 23.568], [3.579, 4.226, 23.569], [8.489, 6.86, 17.954], [7.353, 1.688, 15.447], [6.214, 4.815, 12.302], [5.069, 4.696, 15.384], [9.142, 7.44, 13.174], [5.569, 8.002, 12.463], [4.408, 5.905, 15.323], [1.224, 0.689, 14.726], [7.2, 4.292, 14.254], [5.363, 7.593, 16.79], [5.158, 1.334, 17.878], [2.437, 1.207, 12.74], [6.25, 2.521, 15.41], [8.512, 9.656, 18.125], [0.074, 5.907, 15.838], [9.486, 8.762, 15.654], [7.308, 0.5, 16.151], [6.868, 4.12, 11.358], [1.492, 5.514, 12.465], [5.601, 8.904, 16.971], [9.621, 0.196, 16.327], [1.459, 0.521, 13.369]]}, "structure_after_r2SCAN": {"cell_angstrom": [10.5, 10.5, 29.0], "elements": "O Si O O Si O O O Si O O O Si Si O O Si O O Si Si Si O O O O O O O Si Si O O Si O Si Si O Si O O O O O O O Si O O Si O Si O Si O Si O O O Si O O O Si O O Si Si O O O O O O Hf O O Hf O Hf O Hf O O Hf O O O O O O Hf O O Hf Hf O O Hf O Hf O O O O O O Hf Hf Hf O Hf O Hf Hf O Hf O O O O Hf O O O Hf Hf O O Hf O O O Hf O O Hf O O O Hf O O O B O O B O B O Ce B O O O O O O O B O O Ce B", "tags": "111010011110011110000000011011011100110100001000111110100110100100001011222122221211212122112121111122112111112221121122112212211222121112221221111111111111111111111", "positions_angstrom": [[10.494, 7.653, 12.618], [10.312, 0.063, 11.365], [6.013, 6.248, 9.172], [5.727, 4.44, 7.465], [4.169, 8.399, 11.735], [9.86, 3.636, 6.065], [4.069, 10.345, 7.803], [7.504, 7.981, 10.565], [2.212, 1.788, 15.683], [6.759, 3.985, 9.954], [8.286, 8.522, 12.941], [3.89, 1.062, 5.461], [5.192, 7.603, 6.249], [5.452, 0.522, 11.164], [0.99, 4.694, 9.983], [3.261, 5.708, 9.206], [1.673, 6.016, 9.352], [2.062, 2.992, 5.814], [9.553, 6.292, 6.223], [6.739, 4.906, 8.622], [4.602, 10.347, 6.258], [10.162, 10.208, 6.691], [0.714, 2.523, 8.001], [4.682, 3.587, 5.377], [3.867, 2.398, 7.72], [0.868, 5.722, 19.838], [0.763, 10.161, 12.606], [0.279, 1.008, 5.893], [9.158, 2.45, 9.715], [8.531, 8.674, 9.521], [3.622, 2.554, 6.1], [1.377, 7.223, 10.408], [4.906, 1.902, 11.856], [7.021, 8.675, 11.96], [6.201, 0.14, 6.426], [4.479, 6.776, 9.093], [1.41, 7.131, 12.041], [0.64, 1.033, 10.332], [4.22, 1.172, 8.745], [3.171, 1.454, 9.962], [7.399, 4.626, 5.489], [4.439, 8.884, 5.551], [8.222, 4.952, 7.936], [5.248, 6.187, 5.454], [5.608, 0.915, 9.573], [1.017, 6.368, 7.93], [5.783, 4.693, 5.872], [9.318, 7.638, 8.558], [10.506, 3.374, 11.946], [1.299, 4.245, 11.515], [4.219, 9.998, 11.508], [3.302, 2.01, 11.496], [9.202, 1.068, 11.987], [8.778, 4.847, 6.389], [6.774, 10.283, 11.705], [7.301, 9.563, 6.928], [8.658, 9.953, 6.15], [5.472, 7.072, 15.312], [2.791, 7.918, 12.47], [10.303, 7.266, 7.314], [7.907, 3.294, 11.888], [10.142, 0.188, 8.245], [4.367, 7.405, 7.619], [9.232, 2.55, 11.363], [7.586, 9.566, 8.531], [0.325, 8.695, 6.66], [10.347, 1.604, 9.012], [0.586, 2.57, 6.386], [2.723, 3.502, 11.562], [6.732, 8.081, 6.526], [9.604, 9.412, 10.502], [4.229, 7.846, 10.232], [9.205, 9.464, 21.38], [5.706, 6.741, 21.58], [2.206, 8.215, 22.965], [9.566, 1.664, 17.495], [3.947, 1.819, 23.389], [0.452, 0.379, 21.859], [5.699, 4.212, 21.383], [0.452, 5.628, 21.866], [1.902, 1.062, 17.139], [5.708, 8.214, 22.97], [3.609, 2.918, 19.53], [3.78, 1.844, 15.413], [7.453, 0.377, 21.866], [3.444, 5.942, 14.841], [7.451, 1.817, 23.394], [7.954, 5.216, 16.03], [0.456, 9.51, 23.332], [2.203, 6.74, 21.578], [5.816, 6.732, 17.637], [9.537, 2.258, 19.331], [2.202, 1.491, 21.573], [7.3, 6.205, 19.808], [9.2, 2.964, 22.97], [2.403, 4.496, 19.109], [3.876, 5.861, 19.818], [4.069, 0.588, 19.787], [6.948, 10.317, 17.759], [8.756, 3.921, 18.718], [2.2, 2.963, 22.967], [7.459, 9.51, 23.343], [5.985, 3.773, 18.205], [0.46, 0.658, 19.796], [3.955, 7.071, 23.389], [8.799, 6.395, 13.792], [3.786, 8.38, 19.088], [5.505, 2.19, 19.504], [9.309, 6.823, 15.821], [4.996, 3.001, 16.469], [0.452, 1.816, 23.39], [3.953, 5.628, 21.864], [9.204, 6.741, 21.578], [2.058, 7.404, 19.364], [2.237, 1.333, 19.148], [9.202, 1.494, 21.577], [2.109, 5.068, 15.966], [1.492, 3.202, 15.424], [3.958, 9.513, 23.341], [0.457, 7.068, 23.394], [8.729, 2.354, 14.613], [8.981, 8.177, 19.292], [5.711, 9.461, 21.384], [5.703, 1.49, 21.58], [6.95, 8.839, 19.234], [9.206, 8.214, 22.967], [7.452, 5.626, 21.868], [1.0, 3.008, 19.065], [0.43, 8.426, 19.16], [3.952, 0.377, 21.863], [7.443, 4.259, 23.344], [2.209, 9.462, 21.38], [3.315, 3.943, 17.21], [5.7, 2.965, 22.969], [7.426, 1.17, 19.6], [2.154, 6.148, 17.737], [5.456, 7.5, 19.517], [9.194, 4.213, 21.386], [7.457, 7.067, 23.395], [2.2, 4.212, 21.384], [7.48, 5.178, 18.08], [0.445, 4.259, 23.34], [3.948, 4.262, 23.341], [8.863, 6.859, 17.799], [7.697, 1.743, 15.235], [6.352, 4.9, 12.238], [5.398, 4.679, 15.207], [9.212, 7.505, 13.096], [5.598, 8.036, 12.448], [4.764, 5.903, 15.113], [1.434, 0.664, 14.663], [7.485, 4.307, 14.139], [5.769, 7.601, 16.542], [5.521, 1.332, 17.66], [2.499, 1.26, 12.663], [6.522, 2.475, 15.192], [8.886, 9.664, 17.944], [0.42, 5.935, 15.582], [9.776, 8.72, 15.46], [7.738, 0.545, 15.912], [6.913, 4.129, 11.309], [1.487, 5.557, 12.442], [6.057, 8.909, 16.682], [10.016, 0.126, 16.235], [1.576, 0.529, 13.296]]}, "run_times": ["melt and quench of 2 cells with the learned potential PET-MAD, 64 runs (165 atoms): 2,127 to 4,550 s each on 4 vCPUs (AMD EPYC, Intel Xeon).", "r²SCAN relaxation, 126 runs (165 atoms): 375 to 9,217 s each on 16 vCPUs (AMD EPYC, Intel Xeon).", "HSE06 single point, 3 runs (165 atoms): 893 to 955 s each on 16 vCPUs (Intel Xeon).", "r²SCAN relaxation, with no result as it passed its time limit: 21,604 s on 16 vCPUs (Intel Xeon)."]}